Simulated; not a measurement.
{"formula": "PbZnIn2O6", "space_group": "R3", "property": "relaxed structure and formation energy", "method": {"name": "r²SCAN", "program": "dft", "known_error": "On oxides and halides in our tests, it missed measured formation enthalpies by 0.07 eV per atom and volumes by 1% on average. Its competing phases and elements may have used any of our builds. Put on one zero, their energies agreed within 0.13 meV per atom in nine of ten, but about one magnetic run in fifty ended in another state."}, "notes": ["A learned potential took the relaxation's first steps, and DFT finished it. No distortion of lower symmetry was looked for, except any that an order of spins or orbitals brings, so the crystal may be unstable against one.", "The values with spin–orbit coupling rest on a further run, with no atom moved. All the others leave it out. In our tests on four compounds of Pb, formation energies lay 0.12 eV per atom below measured enthalpies on average without the coupling, and 0.03 below with it.", "The hull is built from a list of measured and predicted phases of these elements, in the same method. Most of those were relaxed by a learned potential and then loosely by DFT, which in a few left the potential's cell as it was.", "Without spin–orbit coupling, which lowers free atoms of Tl, Pb, Bi and Po, the cohesive energy is too high.", "A label such as In1 counts that element's sites, in the structure's order.", "Our list of phases has no other structure of this formula, so none was compared.", "The gap of an oxide of Zn, Cd, In or tetravalent Sn in r²SCAN is often half the real one."], "values": {"formation_energy_eV_per_atom": -1.509, "energy_above_hull_meV_per_atom": 33, "cohesive_energy_eV_per_atom": 4.12, "band_gap_eV": 0.91, "gap_is_direct": true, "least_direct_gap_eV": 0.91, "density_g_per_cm3": 7.91, "volume_Å3_per_atom": 12.55, "magnetic_order": "none", "formation_energy_with_spin_orbit_eV_per_atom": -1.484, "band_gap_with_spin_orbit_eV": 0.91, "least_direct_gap_with_spin_orbit_eV": 0.91, "dimensions_of_bonding": 3, "is_polar": true, "nearest_neighbours_Å": {"Zn–O": 2.04, "In–O": 2.13, "Pb–O": 2.13}, "neighbours": {"Pb": "6 O (3 at 2.13 and 3 at 2.27 Å) [PbO₆ octahedron, angles 78 to 104°]", "Zn": "6 O (3 at 2.04 and 3 at 2.29 Å) [ZnO₆ octahedron, uneven bonds, angles 75 to 107°]", "In1": "6 O (3 at 2.13 and 3 at 2.24 Å) [InO₆ octahedron, angles 79 to 104°]", "In2": "6 O (3 at 2.13 and 3 at 2.24 Å) [InO₆ octahedron, angles 77 to 105°]", "O1": "1 Zn at 2.04 Å, 2 In at 2.13 and 2.24 Å and 1 Pb at 2.27 Å", "O2": "1 Pb at 2.13 Å, 2 In at 2.13 and 2.24 Å and 1 Zn at 2.29 Å"}, "shortest_distances_of_other_pairs_Å": {"Pb–In": 3.09, "Zn–In": 3.19, "Pb–Zn": 3.93, "In–In": 3.96}, "lowest_mixture_of_other_formulas": [{"formula": "In2O3", "space_group": "Ia-3", "share_of_atoms": 0.5, "formation_energy_eV_per_atom": -1.851, "structure_is_from": "the Materials Project"}, {"formula": "PbO2", "space_group": "P4_2/mnm", "share_of_atoms": 0.3, "formation_energy_eV_per_atom": -0.964, "structure_is_from": "the Materials Project"}, {"formula": "ZnO", "space_group": "P6_3mc", "share_of_atoms": 0.2, "formation_energy_eV_per_atom": -1.636, "structure_is_from": "the Materials Project"}], "energy_above_that_mixture_meV_per_atom": 33}, "structure": {"cell": {"a": 5.476, "c": 14.501}, "sites": [["Pb", "3a", 0, 0, 0], ["Zn", "3a", 0, 0, 0.4944], ["In", "3a", 0, 0, 0.2128], ["In", "3a", 0, 0, 0.7146], ["O", "9b", 0.0071, 0.7027, 0.1079], ["O", "9b", 0.0396, 0.3725, 0.2734]], "relaxed_in": "r²SCAN", "before_relaxation": {"source": "a calculated one from the Alexandria database", "space_group": "R3", "cell": {"a": 5.552, "c": 14.728}, "sites": [["Pb", "3a", 0, 0, 0], ["Zn", "3a", 0, 0, 0.4939], ["In", "3a", 0, 0, 0.2126], ["In", "3a", 0, 0, 0.7143], ["O", "9b", 0.0063, 0.7023, 0.1079], ["O", "9b", 0.0402, 0.3728, 0.2731]]}}, "notes_on_the_results": {"notes": ["Through its 6 O, Pb shares a face with 1 In, edges with 3 In, and corners with 6 Zn and 3 In. Through its 6 O, Zn shares a face with 1 In, edges with 3 In, and corners with 6 Pb and 3 In. Through its 6 O, In1 shares a face with 1 Pb, edges with 3 Zn, and corners with 3 Pb and 6 In (In–O–In 130 to 132°). Through its 6 O, In2 shares a face with 1 Zn, edges with 3 Pb, and corners with 3 Zn and 6 In (In–O–In 130 to 132°).", "The formation energy is relative to fcc Pb, hcp Zn, tetragonal In and O₂ molecules.", "No moments survive from a start with parallel spins.", "The band gap is direct, at Γ."]}, "run_times": {"relaxation_and_ground_state": ["The learned potential PET-MAD, first guess at the structure, which DFT may not use (10 atoms): 8 s on 4 vCPUs (AMD EPYC).", "r²SCAN single point, 4 runs (10 atoms): from 10 s (98 k-points) to 29 s (400 k-points) on 4 vCPUs (Intel Xeon), summing to 80 s.", "r²SCAN relaxation (10 atoms, 162 k-points, 6 steps): 4 s on 16 vCPUs (AMD EPYC).", "r²SCAN single point with band energies (10 atoms, 6×6×6 k-mesh, bands at 173 k-points): 10 s on 16 vCPUs (Intel Xeon).", "r²SCAN single point with band energies (10 atoms, 6×6×6 k-mesh, bands at 10 k-points): 10 s on 4 vCPUs (Intel Xeon).", "r²SCAN+SOC single point with band energies (10 atoms, 98 k-points, bands at 9 k-points): 6 s on 16 vCPUs (AMD EPYC).", "Together these used 12 vCPU-minutes."]}}